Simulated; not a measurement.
{"formula": "Cu12Zn3Si", "space_group": "P4/mmm", "property": "plasma frequency and Fermi velocity", "method": {"name": "r²SCAN", "program": "The DFT code and BoltzTraP2 26.3.1", "known_error": "In our tests on 28 metals, its plasma frequencies missed the measured ones by 13% in the median and were mostly too high, most of all in the magnets Fe and FeSn, at 1.7 and 2.6 times the measured."}, "notes": ["BoltzTraP2 interpolated the bands from 4914 irreducible k-points. The sums over the Fermi surface are at 300 K, without spin–orbit coupling. The plasma frequency is Drude's, unscreened. All electrons are taken to have one mean free path λ, which isn't calculated. Correlations that make electrons heavier are left out."], "values": {"plasma_frequency_eV": 7.39, "rms_fermi_velocity_1e5_m_per_s": 9.31, "resistivity_times_mean_free_path_1e-16_ohm_m2": 8.68, "lowest_plasma_frequency_eV": 7.06, "highest_plasma_frequency_eV": 7.55, "resistivity_times_mean_free_path_along_best_axis_1e-16_ohm_m2": 8.3, "resistivity_times_mean_free_path_along_worst_axis_1e-16_ohm_m2": 9.55}, "structure": {"cell": {"a": 3.629, "c": 14.374}, "sites": [["Cu", "1a", 0, 0, 0], ["Cu", "1b", 0, 0, 0.5], ["Cu", "2g", 0, 0, 0.2519], ["Cu", "4i", 0, 0.5, 0.1258], ["Cu", "4i", 0, 0.5, 0.3789], ["Zn", "1c", 0.5, 0.5, 0], ["Zn", "2h", 0.5, 0.5, 0.2513], ["Si", "1d", 0.5, 0.5, 0.5]], "relaxed_in": "r²SCAN", "starting_structure": "a calculated one from the Alexandria database"}, "ground_state": {"method": "r²SCAN", "program": "dft", "energy_above_hull_meV_per_atom": 9, "magnetic_order": "none"}, "notes_on_the_results": {"notes": ["The plasma frequency is 7.55 eV in the ab plane and 7.06 along c, with a root mean square of 7.39. On their own k-mesh, these sums have 0.29 states per eV and atom at the Fermi level.", "The resistivity times λ is 8.30 × 10⁻¹⁶ Ω m² in the ab plane and 9.55 along c, with a harmonic mean of 8.68."]}, "run_times": {"this_property": ["r²SCAN single point with band energies, 22 runs (16 atoms, 256 k-points): from 10 s (bands at 56 k-points) to 47 s (bands at 546 k-points) on 16 vCPUs, summing to 11 min.", "BoltzTraP2, band interpolation and Boltzmann transport, 5 runs (16 atoms, 9 bands): from 14 s (56 irreducible k-points) to 35 s (1,755 irreducible k-points) on 4 vCPUs (Intel Xeon), summing to 1.7 min.", "BoltzTraP2, band interpolation and Boltzmann transport (16 atoms, 9 bands, 4,914 irreducible k-points): 2.2 min on 32 vCPUs (Intel Xeon).", "Together these used 4.1 vCPU-hours."]}}